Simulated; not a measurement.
{"formula": "YAgO", "space_group": "Cmce", "property": "Bader charges", "method": {"name": "r²SCAN, with Bader's analysis of the density", "program": "our DFT code", "known_error": "In our tests on over 100 crystals, our DFT code's and VASP's mean charges of an element differed by 0.01 e in the median, and by about 0.3 e at most, in perchlorates, where our DFT code's match a calculation with all the electrons."}, "notes": ["A Bader charge is not an oxidation state: in a salt it's usually smaller, and in an alloy it also counts how the atoms share the space.", "Our own script averages the atoms' charges, and gives any maximum of the density on a bond between two like atoms of a non-metal or metalloid to those atoms.", "Electrons between the atoms, as in an electride, count as an atom's unless the density has a maximum there."], "structure": {"cell": {"a": 14.283, "b": 5.559, "c": 5.555}, "sites": [["Ag", "8f", 0, 0.1759, 0.1758], ["Y", "8d", 0.3245, 0, 0], ["O", "8e", 0.25, 0.2493, 0.25]], "relaxed_in": "r²SCAN", "starting_structure": "a calculated one from the Alexandria database"}, "values": {"mean_charges_e": {"Ag": -0.63, "Y": 2.08, "O": -1.45}, "mean_basin_volumes_Å3": {"Ag": 26.3, "Y": 14.2, "O": 14.6}}, "ground_state": {"method": "r²SCAN", "program": "our DFT code", "energy_above_hull_meV_per_atom": 60, "magnetic_order": "none"}, "run_times": {"this_property": ["Our DFT code, r²SCAN single point with Bader charges (12 atoms, 420 k-points): 13 s on 16 vCPUs (AMD EPYC)."]}}